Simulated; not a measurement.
{"formula": "Cr2Ir3B5", "space_group": "Imm2", "property": "plasma frequency and Fermi velocity", "method": {"name": "r²SCAN", "program": "Our DFT code and BoltzTraP2 26.3.1", "known_error": "In our tests on 28 metals, its plasma frequencies missed the measured ones by 13% in the median and were mostly too high, most of all in the magnets Fe and FeSn, at 1.7 and 2.6 times the measured."}, "notes": ["BoltzTraP2 interpolated the bands from 886 irreducible k-points. The sums over the Fermi surface are at 300 K, without spin–orbit coupling, averaged over magnetic domains. The plasma frequency is Drude's, unscreened. All electrons are taken to have one mean free path λ, which isn't calculated. Correlations that make electrons heavier are left out.", "These are the figures of the magnetic order that is given, and can change much with that order.", "The remaining notes are on the crystal's structure and ground state.", "r²SCAN puts the magnetic metals Cr, Fe and Co too low in energy beside many of their compounds, so one that has been made can seem unstable, most of all where that element is among its competing phases.", "r²SCAN can give a metal moments that are too large, or that the real one lacks, and can choose the wrong order."], "caution": "The crystal's structure or ground state is in some doubt; see the notes after the results.", "values": {"plasma_frequency_eV": 2.37, "rms_fermi_velocity_1e5_m_per_s": 2.63, "resistivity_times_mean_free_path_1e-16_ohm_m2": 24.8, "lowest_plasma_frequency_eV": 1.87, "highest_plasma_frequency_eV": 2.9, "resistivity_times_mean_free_path_along_best_axis_1e-16_ohm_m2": 16.9, "resistivity_times_mean_free_path_along_worst_axis_1e-16_ohm_m2": 39.5}, "structure": {"cell": {"a": 2.848, "b": 15.294, "c": 4.577}, "sites": [["Cr", "4d", 0, 0.3454, 0], ["Ir", "2a", 0, 0, 0.4876], ["Ir", "4d", 0, 0.0943, -0.0028], ["B", "2b", 0, 0.5, 0.3322], ["B", "4d", 0, 0.2197, 0.2007], ["B", "4d", 0, 0.221, 0.7997]], "relaxed_in": "r²SCAN", "starting_structure": "a guess, made by putting other elements into another crystal's structure, and relaxing or resizing it with learned potentials"}, "ground_state": {"method": "r²SCAN", "program": "our DFT code", "energy_above_hull_meV_per_atom": 42, "magnetic_order": "antiferromagnetic"}, "repeats": [{"of": "a sum over the Fermi surface", "report": ["Fermi surface at 300 K, on the structure that our DFT code relaxed, by BoltzTraP2 on VASP's bands in r²SCAN without spin–orbit coupling, averaged over magnetic domains.", "The plasma frequency is 2.90 eV along c, 2.20 along b and 1.87 along a, with a root mean square of 2.36. The root-mean-square velocity is 2.63 × 10⁵ m/s. On its own k-mesh and at 300 K, this sum has 0.31 states per eV and atom at the Fermi level.", "With one mean free path for all electrons, the resistivity times that path is 16.9 × 10⁻¹⁶ Ω m² along c, 27.5 along b and 39.4 along a, with a harmonic mean of 24.8.", "Each run chooses its own uniform k-mesh, which here has 3,024 points, so part of any difference from another run may be the mesh's."], "run_times": {"this_calculation": ["BoltzTraP2, band interpolation and Boltzmann transport, 3 runs (20 atoms, 16 bands): from 4 s (114 irreducible k-points) to 9 s (886 irreducible k-points) on 4 vCPUs, summing to 17 s."]}}], "notes_on_the_results": {"notes": ["The plasma frequency is 2.90 eV along c, 2.21 along b and 1.87 along a, with a root mean square of 2.37. On their own k-mesh, these sums have 0.31 states per eV and atom at the Fermi level.", "The resistivity times λ is 16.9 × 10⁻¹⁶ Ω m² along c, 27.4 along b and 39.5 along a, with a harmonic mean of 24.8.", "The remaining notes are on the crystal's structure and ground state.", "In its magnetic order, a distortion strains the crystal by up to 0.2%, which is averaged out in the structure that is given."]}, "run_times": {"this_property": ["Our DFT code, r²SCAN single point with band energies, 6 runs (20 atoms, 540 k-points, spin-polarised): from 64 s (bands at 114 k-points) to 1.9 min (bands at 443 k-points) on 16 vCPUs (AMD EPYC), summing to 9.3 min.", "BoltzTraP2, band interpolation and Boltzmann transport, 3 runs (20 atoms, 16 bands): from 4 s (114 irreducible k-points) to 7 s (886 irreducible k-points) on 4 vCPUs (Intel Xeon), summing to 16 s.", "Together these used 2.5 vCPU-hours."]}}